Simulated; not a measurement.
{"formula": "Ca4Bi6O13", "space_group": "Amm2", "property": "Seebeck coefficient against doping and temperature", "of": {"carriers": "holes"}, "method": {"name": "Boltzmann equation at a constant relaxation time, on HSE06's bands with spin–orbit coupling, as our own script fitted them to its levels and r²SCAN's", "program": "The DFT code and BoltzTraP2 26.3.1", "known_error": "In our only tests with gaps over 1 eV in r²SCAN, on three oxides and TiCoSb, whose gaps reach 2.2 eV, it fell short of all 14 measured coefficients, typically by a third."}, "notes": ["BoltzTraP2 interpolated the bands from 355 k-points that symmetry leaves distinct, and misses further points near the edges by about 2 meV.", "Each mass is that of one parabolic band with as many holes and the same conductivity or Seebeck coefficient.", "The values without an axis are for grains of all orientations side by side.", "While one sign of carrier conducts, the coefficient depends on how the relaxation time changes with energy, and not on its length. The second set of values has scattering in proportion to the density of states, which in doped crystals missed measurements by more, nearly always falling short, and sometimes had the wrong sign.", "Doping only moves the Fermi level in the static crystal's bands, which is crude at 10²¹ per cm³. Phonon drag and polarons are left out, and whether the crystal can be so doped or so heated isn't calculated.", "The remaining notes are on the crystal's structure and ground state.", "With spin–orbit coupling a gap in r²SCAN is usually too narrow, so it needn't be nearer the real one than the gap without."], "caution": "Some of these results are doubtful; see the notes after them.", "structure": {"cell": {"a": 7.229, "b": 17.476, "c": 5.935}, "sites": [["Ca", "8f", 0.2469, 0.2147, 0], ["Bi", "4c", 0.2722, 0, 0.0705], ["Bi", "4d", 0, 0.1118, 0.5495], ["Bi", "4e", 0.5, 0.1137, 0.5578], ["O", "2a", 0, 0, 0.1677], ["O", "4d", 0, 0.217, 0.7157], ["O", "4e", 0.5, 0.2203, 0.7059], ["O", "8f", 0.2432, 0.1536, 0.3559], ["O", "8f", 0.267, 0.0895, 0.84]], "relaxed_in": "r²SCAN", "starting_structure": "a calculated one from the Alexandria database"}, "values": {"net_doping_per_cm3": [1e+18, 1e+19, 1e+20, 1e+21], "seebeck_coefficient_microvolt_per_K": {"300 K": [672, 475, 287, 113], "600 K": [756, 557, 360, 166], "900 K": [795, 597, 398, 202]}, "seebeck_coefficient_with_scattering_by_density_of_states_microvolt_per_K": {"300 K": [532, 335, 151, 40], "600 K": [670, 472, 278, 112], "900 K": [743, 545, 349, 169]}, "seebeck_coefficient_by_axis_microvolt_per_K": {"a": {"300 K": [677, 480, 291, 117], "600 K": [796, 598, 401, 218], "900 K": [854, 656, 459, 266]}, "b": {"300 K": [675, 478, 289, 111], "600 K": [746, 548, 350, 151], "900 K": [776, 577, 379, 179]}, "c": {"300 K": [659, 462, 277, 119], "600 K": [751, 552, 355, 161], "900 K": [784, 586, 388, 190]}}, "conductivity_over_relaxation_time_1e18_per_ohm_m_s": {"300 K": [0.014, 0.14, 1.3, 10], "600 K": [0.0086, 0.086, 0.85, 7.3], "900 K": [0.0065, 0.065, 0.65, 5.8]}, "conductivity_over_relaxation_time_by_axis_1e18_per_ohm_m_s": {"a": {"300 K": [0.0063, 0.063, 0.61, 4.8], "600 K": [0.0045, 0.045, 0.45, 4.1], "900 K": [0.0044, 0.044, 0.43, 4.3]}, "b": {"300 K": [0.027, 0.27, 2.6, 21], "600 K": [0.016, 0.16, 1.6, 14], "900 K": [0.012, 0.12, 1.1, 10]}, "c": {"300 K": [0.0086, 0.086, 0.8, 5.9], "600 K": [0.005, 0.05, 0.49, 4.2], "900 K": [0.0037, 0.037, 0.36, 3.2]}}, "fermi_level_below_the_valence_band_top_eV": {"300 K": [-0.12, -0.06, 0.0, 0.08], "600 K": [-0.33, -0.21, -0.09, 0.04], "900 K": [-0.56, -0.38, -0.2, -0.01]}, "conductivity_mass_in_electron_masses": {"300 K": [2.0, 2.0, 2.1, 2.7], "600 K": [3.3, 3.3, 3.3, 3.9], "900 K": [4.3, 4.3, 4.4, 4.8]}, "seebeck_mass_in_electron_masses": {"300 K": [4.0, 4.0, 4.2, 4.2], "600 K": [3.8, 3.8, 3.8, 3.5], "900 K": [3.4, 3.4, 3.4, 3.3]}, "highest_power_factor_over_relaxation_time_1e10_W_per_m_K2_s": {"300 K": 16, "600 K": 20, "900 K": 24}, "doping_at_that_power_factor_per_cm3": {"300 K": 5e+20, "600 K": 7e+20, "900 K": 1e+21}, "seebeck_coefficient_at_that_power_factor_microvolt_per_K": {"300 K": 169, "600 K": 191, "900 K": 202}, "gap_of_these_bands_eV": 2.8}, "ground_state": {"method": "r²SCAN", "program": "dft", "energy_above_hull_meV_per_atom": 4, "magnetic_order": "none"}, "notes_on_the_results": {"notes": ["The bands are r²SCAN's, corrected by a fit to HSE06's own levels at 48 k-points. Near the edges the fit misses a point that is left out of it by about 11 meV, on average.", "The bands have a gap of 2.80 eV, against a gap of 2.15 eV in r²SCAN with spin–orbit coupling.", "Within 0.3 eV of their top, the valence bands have maxima at Γ (one valley), at a point near k = (0.23, 0.99, 0.32) (one valley, in one spin–orbit branch, 0.05 eV lower), at a point near k = (0, 1, 0.31) (one valley, in one spin–orbit branch, 0.06 eV lower), at a point near k = (0.5, 0.56, 0.17) (4 valleys, in one spin–orbit branch, 0.17 eV lower) and further off at other points. Here k is in the reciprocal axes of the conventional cell. Near the valence band's top the fit misses one of HSE06's own levels by 47 meV, so a valley there may be only the fit's, and the holes' masses and coefficients may be well off. Valleys with a barrier of under 15 meV between them count as one. Where the coupling parts the spins, a valley that is named for a point may lie beside it.", "The highest power factor is sought among the dopings of 10¹⁷ to 10²¹ per cm³ that give the coefficient the carriers' own sign, and leave the Fermi level within 0.5 eV of the gap. At 900 K it is still rising at one of those limits.", "The remaining notes are on the crystal's structure and ground state.", "Without spin–orbit coupling, a wide gap in r²SCAN of an oxide of Bi is typically within about 10% of the measured edge of absorption."]}, "run_times": {"this_property": ["r²SCAN+SOC single point with band energies, 10 runs (23 atoms, 24 k-points): from 26 s (bands at 6 k-points) to 1.8 min (bands at 71 k-points) on 16 vCPUs, summing to 11 min.", "Gaussian-process model of a hybrid's correction to the bands, 4 runs: 2 to 5 s each on 4 vCPUs (Intel Xeon), summing to 14 s.", "HSE06+SOC single point with band energies, 7 runs (23 atoms, 15 k-points, bands at 6 k-points, light settings): 1.8 to 2.7 min each on 32 vCPUs, summing to 15 min.", "BoltzTraP2, band interpolation and Boltzmann transport (23 atoms, 18 bands, 355 irreducible k-points): 15 s on 4 vCPUs (AMD EPYC).", "BoltzTraP2, band interpolation and search for valleys (23 atoms, 18 bands, 355 irreducible k-points): 11 s on 4 vCPUs (AMD EPYC).", "Together these used 11 vCPU-hours."]}}